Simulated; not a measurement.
{"formula": "Ba2Ta3.5Nb11.5O32", "space_group": "R-3", "property": "random alloy", "of": {"alloy": "Ba2(Ta1-xNbx)15O32", "x": 0.767}, "method": {"name": "r²SCAN on a special quasirandom cell of 98 atoms, at 0 K and without the entropy of mixing; the gap is HSE06's without spin–orbit coupling, from that cell's highest filled level to its lowest empty one", "program": "The DFT code, and icet 4.0 for the arrangement", "known_error": "We have no test on such magnets, and in our tests on 44 magnetic insulators of 3d metals HSE06 missed the measured gap by 0.7 eV on average."}, "notes": ["The gap is that of one small arrangement, whose outermost levels may lie on a few atoms, so it can differ in a larger cell.", "HSE06 can hold up the moments of an open d shell, and open a false gap in a compound that is really a metal, or make a real gap far too wide.", "r²SCAN can choose the wrong magnetic order for an end member, or give one to a crystal that really has none.", "The distances are means over each shared site's 5 or 6 nearest atoms.", "Ta could take 4 kinds of site, and which it prefers wasn't sought.", "The formation energy is relative to bcc Ba, bcc Nb, bcc Ta and O₂ molecules."], "structure": {"cell": {"a": 7.8, "c": 35.762}, "sites": [["Ba", "6c", 0, 0, 0.361], [{"Ta": 0.233, "Nb": 0.767}, "3a", 0, 0, 0], [{"Ta": 0.233, "Nb": 0.767}, "6c", 0, 0, 0.1387], [{"Ta": 0.233, "Nb": 0.767}, "18f", 0.022, 0.2162, 0.5327], [{"Ta": 0.233, "Nb": 0.767}, "18f", 0.0688, 0.4759, 0.4006], ["O", "6c", 0, 0, 0.2379], ["O", "18f", 0.0121, 0.2184, 0.0322], ["O", "18f", 0.0295, 0.2322, 0.432], ["O", "18f", 0.0588, 0.2355, 0.2928], ["O", "18f", 0.0621, 0.236, 0.8956], ["O", "18f", 0.0718, 0.2388, 0.1667]], "relaxed_in": "r²SCAN", "starting_structure": "one between the relaxed Ba2Ta15O32 and Ba2Nb15O32, both begun in the structure of Ba2Ta15O32, which is a measured one from the Crystallography Open Database"}, "values": {"band_gap_eV": 0.64, "mixing_energy_meV_per_atom": -2.2, "interaction_parameter_eV_per_shared_site": -0.041, "formation_energy_eV_per_atom": -2.922, "net_spin_moment_μB_per_atom": 0.02, "density_g_per_cm3": 6.58, "volume_Å3_per_atom": 12.82, "volume_above_vegards_law_percent": 0.4, "mean_nearest_neighbour_distances_Å": {"Ta–O": 2.03, "Nb–O": 2.04}}, "ground_state": {"method": "r²SCAN", "program": "dft", "energy_above_hull_meV_per_atom": 10}, "notes_on_the_results": {"notes": ["Among measured and predicted phases the hull is of Ba2Nb15O32 (R-3), BaNb8O14 (Pbam), Ta2O5 (C2/c) and BaTa2O6 (Pbam), and lies 12 meV per atom below the end members in this structure, from which the mixing energy is taken.", "The cell's spins were started in the ferromagnetic order that was found for Ba2Nb15O32. No other start was tried, so a lower state may exist, and a real alloy's spins may be disordered. The mixing energy is taken from each end member's own lowest state, which for Ba2Ta15O32 has no moments.", "The structure is the supercell's average, in Ba2Ta15O32's symmetry, and the atoms lie up to 0.08 Å from its sites. A learned potential took the relaxation's first steps, and DFT finished it."]}, "run_times": {"this_property": ["The learned potential PET-MAD, first guess at the structure, which DFT may not use, 2 runs (49 atoms): 11 to 14 s each on 4 vCPUs (AMD EPYC).", "r²SCAN single point, 16 runs: from 10 s (49 atoms, 32 k-points, light settings) to 55 s (49 atoms, 196 k-points, spin-polarised) on 16 vCPUs (AMD EPYC), summing to 6.0 min.", "r²SCAN relaxation (49 atoms, 81 k-points, 8 steps): 34 s on 16 vCPUs (AMD EPYC).", "r²SCAN single point with band energies (49 atoms, 81 k-points, bands at 68 k-points): 45 s on 16 vCPUs (AMD EPYC).", "r²SCAN single point with density of states (49 atoms, 32 k-points, 256-point k-mesh for the density of states): 24 s on 16 vCPUs (AMD EPYC).", "r²SCAN+SOC single point with density of states (49 atoms, 32 k-points, 256-point k-mesh for the density of states): 93 s on 16 vCPUs (AMD EPYC).", "r²SCAN single point, 23 runs: from 8 s (49 atoms, 32 k-points, spin-polarised, light settings) to 21 min (98 atoms, 84 k-points, spin-polarised) on 16 vCPUs, summing to 28 min.", "r²SCAN relaxation, 3 runs: from 37 s (49 atoms, 81 k-points, 8 steps) to 7.3 min (98 atoms, 50 k-points, spin-polarised, 5 steps) on 16 vCPUs, summing to 9.9 min.", "r²SCAN single point with band energies, 4 runs (spin-polarised): from 59 s (49 atoms, 196 k-points, bands at 49 k-points) to 31 min (98 atoms, 84 k-points, bands at 77 k-points) on 16 vCPUs, summing to 54 min.", "The learned potential PET-OMat, relaxations of the shaken end members, with the choice of their supercell (98 atoms): 63 s on 4 vCPUs (AMD EPYC).", "icet and the learned potential PET-OMat, search for a special quasirandom structure, and its relaxation to start DFT from (98 atoms): 50 s on 4 vCPUs (AMD EPYC).", "r²SCAN relaxation, unconverged, 2 runs (98 atoms, 50 k-points, spin-polarised): 12 min (6 steps) and 35 min (7 steps) on 16 vCPUs.", "HSE06 single point with band energies, 2 runs (98 atoms, 9 k-points, bands at 3 k-points, spin-polarised): 5.5 to 6.3 min each on 32 vCPUs (AMD EPYC).", "PBEsol+U single point, 2 runs (98 atoms, 4 k-points, spin-polarised): 39 to 68 s each on 16 vCPUs (Intel Xeon).", "PBEsol+U search for the lowest filling of the orbitals (98 atoms, 4 k-points, spin-polarised, light settings): 19 min on 16 vCPUs (Intel Xeon).", "Together these used 52 vCPU-hours.", "Of these, the runs added for a random alloy's supercell (methods run: a learned potential, r²SCAN, HSE06, PBEsol+U) used 51 vCPU-hours.", "A calculation may also rest on runs that weren't added for it.", "Its runs, timed or not, include those on its pure end members."]}}